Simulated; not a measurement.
{"material": "amorphous Ca₀.₇Ti₀.₃O₁.₃ on GaN", "family": "amorphous insulators on GaN and silicon carbide", "design": {"channel": "GaN", "host": "Ca", "guest": "Ti", "share": 0.3, "nitrogen": 0}, "what": "one periodic stack of amorphous Ca₀.₇Ti₀.₃O₁.₃ and GaN(0001), with two interfaces", "formula": "Ca35Ga120Ti15H18N120O74", "method": "Quenched from the melt with the learned potential PET-MAD, and partly relaxed in r²SCAN with the channel's inner planes held. The barriers use this stack's line-up, HSE06 edges for the channel, and dielectric-dependent PBE0 edges for the vibrating glass. The channel is two mirrored halves, whose backs are capped with hydrogen and face each other across a gap.", "check_against_measurements": {"summary": "Barriers for holes were compared with 18 photoemission values from three groups, mostly of simple oxides on GaN. A change of insulator within one group's values was 0.63 eV off, against 1.03 eV for predicting no change, but among the metal oxides alone it was hardly better than predicting no change. Barriers for electrons failed the same check (1.6 eV off, no better than no change), and oxynitrides, the interface's own dipole and the other properties are unchecked.", "properties": {"barrier for holes": {"bar": "missed, with an error in a change of 0.63 eV, where 0.5 was allowed and predicting no change gives 1.03", "least_change_taken_as_resolved": "0.65 eV"}}, "failed": {"barrier for electrons": "an error in a change of 1.63 eV, against a bar of 0.50 and 1.60 for predicting no change"}}, "known_limit": "Against 12 measured cases on GaN and SiC, ten of this method's conduction edges were within about 0.8 eV, as often high as low. MgO's was about 3 eV too low, and that of an oxide of Al and Ti 1.5 eV too high. So a change in the barrier for electrons between insulators was no better than predicting none.", "caveats": ["By our own rule, a cell is partly crystallised if its cations' strongest Bragg peak is over half a perfect crystal's. Glassy ones have 0.15 to 0.4 of it, and some lie between.", "The hybrid's gaps of these glasses can miss those of real films by about 2 eV either way. Silica's is 9.9 eV against a measured 8.9 (Afanas'ev and Stesmans, 2000), and MgO's barriers on GaN are 2.3 eV for holes and 0.1 for electrons, against a measured 1.2 and 2.8 (Supardan and colleagues, 2019)."], "quench_ps": 13.8, "partly_crystallised": false, "strongest_bragg_peak_of_the_cations": 0.24, "barriers_ev": {"electrons": 1.965, "holes": 0.641}, "r2scan_gap_at_one_k_point_ev": 1.549, "largest_force_left_ev_angstrom": 0.051, "structure_from_learned_potential": {"lattice_angstrom": [[9.567, 5.524, 0.0], [-9.567, 5.524, 0.0], [0.0, 0.0, 48.838]], "sites_fractional": [["Ga", 0.9979, 0.4989, 0.5746], ["Ga", 0.1684, 0.8359, 0.5762], ["Ga", 0.008, 0.0068, 0.5756], ["Ga", 0.1739, 0.3392, 0.5727], ["Ga", 0.3382, 0.6685, 0.5732], ["Ga", 0.3386, 0.1726, 0.5742], ["Ga", 0.5044, 0.5029, 0.5745], ["Ga", 0.6645, 0.8325, 0.5745], ["Ga", 0.5047, 0.0018, 0.5751], ["Ga", 0.67, 0.3372, 0.5749], ["Ga", 0.8368, 0.6717, 0.5738], ["Ga", 0.8371, 0.1754, 0.5762], ["N", 0.1681, 0.6675, 0.5625], ["N", 0.3365, 0.0026, 0.5624], ["N", 0.1717, 0.1703, 0.561], ["N", 0.341, 0.5053, 0.56], ["N", 0.5018, 0.8362, 0.5607], ["N", 0.5046, 0.3375, 0.5611], ["N", 0.6699, 0.6694, 0.5614], ["N", 0.8357, 0.0031, 0.5632], ["N", 0.6684, 0.1703, 0.5619], ["N", 0.8346, 0.5036, 0.5611], ["N", 0.0035, 0.8378, 0.5618], ["N", 0.0044, 0.3369, 0.5613], ["Ga", 0.1666, 0.6668, 0.5219], ["Ga", 0.3338, 0.0001, 0.522], ["Ga", 0.1672, 0.1666, 0.5212], ["Ga", 0.3347, 0.5008, 0.5207], ["Ga", 0.5004, 0.834, 0.5211], ["Ga", 0.5008, 0.334, 0.5213], ["Ga", 0.6669, 0.6669, 0.5213], ["Ga", 0.8338, 0.0007, 0.5224], ["Ga", 0.6669, 0.1671, 0.5218], ["Ga", 0.8332, 0.5002, 0.5213], ["Ga", 0.0008, 0.8342, 0.5217], ["Ga", 0.0001, 0.3335, 0.5214], ["N", 0.0, 0.5, 0.5082], ["N", 0.1667, 0.8333, 0.5082], ["N", 0.0, 0.0, 0.5082], ["N", 0.1667, 0.3333, 0.5082], ["N", 0.3333, 0.6667, 0.5082], ["N", 0.3333, 0.1667, 0.5082], ["N", 0.5, 0.5, 0.5082], ["N", 0.6667, 0.8333, 0.5082], ["N", 0.5, 0.0, 0.5082], ["N", 0.6667, 0.3333, 0.5082], ["N", 0.8333, 0.6667, 0.5082], ["N", 0.8333, 0.1667, 0.5082], ["Ga", 0.0, 0.5, 0.4681], ["Ga", 0.1667, 0.8333, 0.4681], ["Ga", 0.0, 0.0, 0.4681], ["Ga", 0.1667, 0.3333, 0.4681], ["Ga", 0.3333, 0.6667, 0.4681], ["Ga", 0.3333, 0.1667, 0.4681], ["Ga", 0.5, 0.5, 0.4681], ["Ga", 0.6667, 0.8333, 0.4681], ["Ga", 0.5, 0.0, 0.4681], ["Ga", 0.6667, 0.3333, 0.4681], ["Ga", 0.8333, 0.6667, 0.4681], ["Ga", 0.8333, 0.1667, 0.4681], ["N", 0.1667, 0.6667, 0.455], ["N", 0.3333, 1.0, 0.455], ["N", 0.1667, 0.1667, 0.455], ["N", 0.3333, 0.5, 0.455], ["N", 0.5, 0.8333, 0.455], ["N", 0.5, 0.3333, 0.455], ["N", 0.6667, 0.6667, 0.455], ["N", 0.8333, 1.0, 0.455], ["N", 0.6667, 0.1667, 0.455], ["N", 0.8333, 0.5, 0.455], ["N", 0.0, 0.8333, 0.455], ["N", 1.0, 0.3333, 0.455], ["Ga", 0.1667, 0.6667, 0.415], ["Ga", 0.3333, 1.0, 0.415], ["Ga", 0.1667, 0.1667, 0.415], ["Ga", 0.3333, 0.5, 0.415], ["Ga", 0.5, 0.8333, 0.415], ["Ga", 0.5, 0.3333, 0.415], ["Ga", 0.6667, 0.6667, 0.415], ["Ga", 0.8333, 1.0, 0.415], ["Ga", 0.6667, 0.1667, 0.415], ["Ga", 0.8333, 0.5, 0.415], ["Ga", 0.0, 0.8333, 0.415], ["Ga", 1.0, 0.3333, 0.415], ["N", 0.0, 0.5, 0.4019], ["N", 0.1667, 0.8333, 0.4019], ["N", 0.0, 0.0, 0.4019], ["N", 0.1667, 0.3333, 0.4019], ["N", 0.3333, 0.6667, 0.4019], ["N", 0.3333, 0.1667, 0.4019], ["N", 0.5, 0.5, 0.4019], ["N", 0.6667, 0.8333, 0.4019], ["N", 0.5, 0.0, 0.4019], ["N", 0.6667, 0.3333, 0.4019], ["N", 0.8333, 0.6667, 0.4019], ["N", 0.8333, 0.1667, 0.4019], ["Ga", 0.0, 0.5, 0.3618], ["Ga", 0.1667, 0.8333, 0.3618], ["Ga", 0.0, 0.0, 0.3618], ["Ga", 0.1667, 0.3333, 0.3618], ["Ga", 0.3333, 0.6667, 0.3618], ["Ga", 0.3333, 0.1667, 0.3618], ["Ga", 0.5, 0.5, 0.3618], ["Ga", 0.6667, 0.8333, 0.3618], ["Ga", 0.5, 0.0, 0.3618], ["Ga", 0.6667, 0.3333, 0.3618], ["Ga", 0.8333, 0.6667, 0.3618], ["Ga", 0.8333, 0.1667, 0.3618], ["N", 0.1667, 0.6667, 0.3487], ["N", 0.3333, 1.0, 0.3487], ["N", 0.1667, 0.1667, 0.3487], ["N", 0.3333, 0.5, 0.3487], ["N", 0.5, 0.8333, 0.3487], ["N", 0.5, 0.3333, 0.3487], ["N", 0.6667, 0.6667, 0.3487], ["N", 0.8333, 1.0, 0.3487], ["N", 0.6667, 0.1667, 0.3487], ["N", 0.8333, 0.5, 0.3487], ["N", 0.0, 0.8333, 0.3487], ["N", 1.0, 0.3333, 0.3487], ["H", 0.3333, 1.0, 0.3278], ["H", 0.1667, 0.1667, 0.3278], ["H", 0.3333, 0.5, 0.3278], ["H", 0.5, 0.8333, 0.3278], ["H", 0.6667, 0.6667, 0.3278], ["H", 0.6667, 0.1667, 0.3278], ["H", 0.8333, 0.5, 0.3278], ["H", 0.0, 0.8333, 0.3278], ["H", 1.0, 0.3333, 0.3278], ["Ga", 0.9985, 0.4986, 0.0061], ["Ga", 0.1679, 0.836, 0.9981], ["Ga", 0.998, 0.996, 0.9957], ["Ga", 0.1714, 0.3365, 0.9972], ["Ga", 0.3325, 0.6635, 0.9971], ["Ga", 0.334, 0.1685, 0.006], ["Ga", 0.5019, 0.5041, 0.9984], ["Ga", 0.6699, 0.8322, 0.0078], ["Ga", 0.5043, 0.0028, 0.0066], ["Ga", 0.6638, 0.3297, 0.9975], ["Ga", 0.8383, 0.6666, 0.9989], ["Ga", 0.8322, 0.1632, 0.9969], ["N", 0.1677, 0.6681, 0.0124], ["N", 0.3367, 0.0016, 0.0141], ["N", 0.1635, 0.1639, 0.0118], ["N", 0.3349, 0.5022, 0.0129], ["N", 0.4998, 0.8323, 0.0131], ["N", 0.5009, 0.3359, 0.0131], ["N", 0.671, 0.6661, 0.0141], ["N", 0.8368, 0.0011, 0.0132], ["N", 0.6704, 0.1682, 0.0135], ["N", 0.8292, 0.4945, 0.0135], ["N", 0.0034, 0.8363, 0.0127], ["N", 0.9996, 0.3299, 0.0119], ["Ga", 0.1682, 0.6683, 0.0531], ["Ga", 0.332, 0.9991, 0.0546], ["Ga", 0.164, 0.1661, 0.0528], ["Ga", 0.3335, 0.4999, 0.0523], ["Ga", 0.4983, 0.8314, 0.0545], ["Ga", 0.5018, 0.3354, 0.0533], ["Ga", 0.6673, 0.6642, 0.0539], ["Ga", 0.8365, 0.0024, 0.0534], ["Ga", 0.6696, 0.1694, 0.0535], ["Ga", 0.8316, 0.4996, 0.0535], ["Ga", 0.0001, 0.8342, 0.0522], ["Ga", 0.0004, 0.3315, 0.0528], ["N", 0.0, 0.5, 0.0663], ["N", 0.1667, 0.8333, 0.0663], ["N", 0.0, 0.0, 0.0663], ["N", 0.1667, 0.3333, 0.0663], ["N", 0.3333, 0.6667, 0.0663], ["N", 0.3333, 0.1667, 0.0663], ["N", 0.5, 0.5, 0.0663], ["N", 0.6667, 0.8333, 0.0663], ["N", 0.5, 0.0, 0.0663], ["N", 0.6667, 0.3333, 0.0663], ["N", 0.8333, 0.6667, 0.0663], ["N", 0.8333, 0.1667, 0.0663], ["Ga", 0.0, 0.5, 0.1064], ["Ga", 0.1667, 0.8333, 0.1064], ["Ga", 0.0, 0.0, 0.1064], ["Ga", 0.1667, 0.3333, 0.1064], ["Ga", 0.3333, 0.6667, 0.1064], ["Ga", 0.3333, 0.1667, 0.1064], ["Ga", 0.5, 0.5, 0.1064], ["Ga", 0.6667, 0.8333, 0.1064], ["Ga", 0.5, 0.0, 0.1064], ["Ga", 0.6667, 0.3333, 0.1064], ["Ga", 0.8333, 0.6667, 0.1064], ["Ga", 0.8333, 0.1667, 0.1064], ["N", 0.1667, 0.6667, 0.1195], ["N", 0.3333, 1.0, 0.1195], ["N", 0.1667, 0.1667, 0.1195], ["N", 0.3333, 0.5, 0.1195], ["N", 0.5, 0.8333, 0.1195], ["N", 0.5, 0.3333, 0.1195], ["N", 0.6667, 0.6667, 0.1195], ["N", 0.8333, 1.0, 0.1195], ["N", 0.6667, 0.1667, 0.1195], ["N", 0.8333, 0.5, 0.1195], ["N", 0.0, 0.8333, 0.1195], ["N", 1.0, 0.3333, 0.1195], ["Ga", 0.1667, 0.6667, 0.1595], ["Ga", 0.3333, 1.0, 0.1595], ["Ga", 0.1667, 0.1667, 0.1595], ["Ga", 0.3333, 0.5, 0.1595], ["Ga", 0.5, 0.8333, 0.1595], ["Ga", 0.5, 0.3333, 0.1595], ["Ga", 0.6667, 0.6667, 0.1595], ["Ga", 0.8333, 1.0, 0.1595], ["Ga", 0.6667, 0.1667, 0.1595], ["Ga", 0.8333, 0.5, 0.1595], ["Ga", 0.0, 0.8333, 0.1595], ["Ga", 1.0, 0.3333, 0.1595], ["N", 0.0, 0.5, 0.1726], ["N", 0.1667, 0.8333, 0.1726], ["N", 0.0, 0.0, 0.1726], ["N", 0.1667, 0.3333, 0.1726], ["N", 0.3333, 0.6667, 0.1726], ["N", 0.3333, 0.1667, 0.1726], ["N", 0.5, 0.5, 0.1726], ["N", 0.6667, 0.8333, 0.1726], ["N", 0.5, 0.0, 0.1726], ["N", 0.6667, 0.3333, 0.1726], ["N", 0.8333, 0.6667, 0.1726], ["N", 0.8333, 0.1667, 0.1726], ["Ga", 0.0, 0.5, 0.2127], ["Ga", 0.1667, 0.8333, 0.2127], ["Ga", 0.0, 0.0, 0.2127], ["Ga", 0.1667, 0.3333, 0.2127], ["Ga", 0.3333, 0.6667, 0.2127], ["Ga", 0.3333, 0.1667, 0.2127], ["Ga", 0.5, 0.5, 0.2127], ["Ga", 0.6667, 0.8333, 0.2127], ["Ga", 0.5, 0.0, 0.2127], ["Ga", 0.6667, 0.3333, 0.2127], ["Ga", 0.8333, 0.6667, 0.2127], ["Ga", 0.8333, 0.1667, 0.2127], ["N", 0.1667, 0.6667, 0.2258], ["N", 0.3333, 1.0, 0.2258], ["N", 0.1667, 0.1667, 0.2258], ["N", 0.3333, 0.5, 0.2258], ["N", 0.5, 0.8333, 0.2258], ["N", 0.5, 0.3333, 0.2258], ["N", 0.6667, 0.6667, 0.2258], ["N", 0.8333, 1.0, 0.2258], ["N", 0.6667, 0.1667, 0.2258], ["N", 0.8333, 0.5, 0.2258], ["N", 0.0, 0.8333, 0.2258], ["N", 1.0, 0.3333, 0.2258], ["H", 0.3333, 1.0, 0.2467], ["H", 0.1667, 0.1667, 0.2467], ["H", 0.3333, 0.5, 0.2467], ["H", 0.5, 0.8333, 0.2467], ["H", 0.6667, 0.6667, 0.2467], ["H", 0.6667, 0.1667, 0.2467], ["H", 0.8333, 0.5, 0.2467], ["H", 0.0, 0.8333, 0.2467], ["H", 1.0, 0.3333, 0.2467], ["Ca", 0.6634, 0.836, 0.7504], ["O", 0.203, 0.0806, 0.73], ["O", 0.1971, 0.6085, 0.7079], ["O", 0.6921, 0.9771, 0.8495], ["O", 0.9352, 0.1449, 0.6733], ["Ca", 0.8135, 0.745, 0.8106], ["O", 0.2276, 0.9607, 0.8429], ["Ca", 0.4891, 0.7663, 0.834], ["O", 0.5042, 0.2013, 0.6575], ["O", 0.9862, 0.6469, 0.6567], ["Ca", 0.4342, 0.8105, 0.6993], ["Ca", 0.9931, 0.9232, 0.757], ["O", 0.4622, 0.1092, 0.7586], ["Ti", 0.5775, 0.9526, 0.8869], ["Ti", 0.4923, 0.4253, 0.8265], ["O", 0.6599, 0.8353, 0.893], ["Ca", 0.1001, 0.7392, 0.699], ["O", 0.6433, 0.8171, 0.6124], ["O", 0.9809, 0.1496, 0.85], ["O", 0.3595, 0.9757, 0.7055], ["O", 0.9156, 0.6053, 0.804], ["O", 0.1795, 0.2912, 0.7043], ["O", 0.7016, 0.4831, 0.6584], ["O", 0.5538, 0.9575, 0.9246], ["O", 0.3186, 0.3348, 0.846], ["O", 0.3897, 0.8562, 0.7525], ["O", 0.367, 0.1948, 0.6122], ["Ca", 0.0114, 0.8597, 0.6411], ["Ca", 0.8283, 0.0052, 0.6278], ["Ca", 0.1201, 0.383, 0.8524], ["Ti", 0.0963, 0.1039, 0.7042], ["O", 0.7783, 0.7168, 0.7636], ["O", 0.5531, 0.8348, 0.7918], ["Ca", 0.5794, 0.5174, 0.7494], ["Ti", 0.5277, 0.9796, 0.7804], ["O", 0.4097, 0.851, 0.8709], ["Ca", 0.2685, 0.6211, 0.7516], ["O", 0.8571, 0.6557, 0.9632], ["O", 0.1568, 0.0495, 0.6728], ["Ca", 0.0158, 0.8277, 0.9375], ["O", 0.6216, 0.1375, 0.8825], ["Ca", 0.6664, 0.6668, 0.6438], ["O", 0.8056, 0.13, 0.9612], ["Ca", 0.7482, 0.9315, 0.9368], ["O", 0.7058, 0.0904, 0.7682], ["Ca", 0.702, 0.1962, 0.6457], ["O", 0.9681, 0.4961, 0.6122], ["O", 0.827, 0.4086, 0.9088], ["Ti", 0.5054, 0.3323, 0.634], ["Ca", 0.0789, 0.1904, 0.928], ["O", 0.6613, 0.96, 0.7126], ["Ca", 0.6878, 0.665, 0.8776], ["O", 0.8793, 0.0775, 0.9039], ["Ca", 0.3814, 0.5, 0.6948], ["Ti", 0.308, 0.9641, 0.7405], ["O", 0.6484, 0.9658, 0.6587], ["Ca", 0.0962, 0.0443, 0.8332], ["O", 0.2562, 0.178, 0.9033], ["O", 0.5085, 0.983, 0.6132], ["O", 0.9176, 0.9907, 0.7187], ["O", 0.5286, 0.5324, 0.9626], ["Ca", 0.4446, 0.0916, 0.8505], ["Ti", 0.7966, 0.9795, 0.6873], ["O", 0.714, 0.3892, 0.7425], ["O", 0.206, 0.8803, 0.9629], ["Ca", 0.1658, 0.6459, 0.6346], ["Ca", 0.9159, 0.5968, 0.7562], ["O", 0.5866, 0.3396, 0.8379], ["Ca", 0.7727, 0.3371, 0.8597], ["O", 0.026, 0.0255, 0.6132], ["O", 0.3543, 0.6628, 0.6117], ["O", 0.8238, 0.859, 0.6662], ["O", 0.2188, 0.4016, 0.8961], ["Ti", 0.8454, 0.9962, 0.8691], ["Ca", 0.0384, 0.387, 0.6905], ["O", 0.6752, 0.3581, 0.6134], ["O", 0.1856, 0.3456, 0.961], ["Ca", 0.3865, 0.2016, 0.6941], ["O", 0.384, 0.3698, 0.6558], ["Ca", 0.7039, 0.2006, 0.9296], ["O", 0.8401, 0.6704, 0.9076], ["O", 0.8382, 0.1902, 0.613], ["O", 0.6395, 0.3034, 0.9617], ["O", 0.9746, 0.9884, 0.9588], ["Ti", 0.0204, 0.5212, 0.809], ["Ca", 0.3428, 0.0041, 0.6362], ["Ti", 0.5022, 0.836, 0.6362], ["O", 0.8736, 0.6116, 0.7101], ["O", 0.4945, 0.4033, 0.7905], ["O", 0.5093, 0.4999, 0.613], ["O", 0.1654, 0.8346, 0.6136], ["Ca", 0.8317, 0.1024, 0.8102], ["O", 0.5849, 0.6135, 0.8345], ["Ca", 0.6659, 0.1644, 0.7279], ["O", 0.472, 0.6381, 0.7329], ["Ti", 0.9402, 0.587, 0.8981], ["Ti", 0.8478, 0.5364, 0.6319], ["O", 0.7851, 0.3172, 0.6913], ["Ti", 0.3446, 0.5057, 0.6323], ["Ca", 0.3197, 0.8241, 0.9329], ["O", 0.1238, 0.8173, 0.7457], ["O", 0.1192, 0.7183, 0.9082], ["O", 0.2019, 0.4647, 0.6562], ["Ca", 0.359, 0.5178, 0.9367], ["O", 0.1899, 0.5962, 0.8292], ["O", 0.8371, 0.6742, 0.6132], ["Ca", 0.6744, 0.4928, 0.9369], ["O", 0.9437, 0.9791, 0.7976], ["O", 0.5041, 0.4682, 0.9012], ["Ca", 0.1425, 0.2128, 0.6432], ["O", 0.2169, 0.3678, 0.6091], ["Ti", 0.3364, 0.3387, 0.8862], ["Ca", 0.1768, 0.7599, 0.8585], ["O", 0.0589, 0.509, 0.7738], ["O", 0.3485, 0.685, 0.9609], ["O", 0.9498, 0.5661, 0.8621], ["O", 0.8843, 0.8639, 0.8568], ["O", 0.5475, 0.4211, 0.7066], ["O", 0.5358, 0.0717, 0.8111], ["O", 0.4766, 0.6669, 0.6584], ["Ca", 0.6173, 0.2863, 0.7873], ["O", 0.9154, 0.342, 0.8237], ["Ti", 0.7304, 0.4485, 0.7013], ["O", 0.3545, 0.8254, 0.6564]]}, "structure_after_r2scan": {"lattice_angstrom": [[9.567, 5.524, 0.0], [-9.567, 5.524, 0.0], [0.0, 0.0, 48.838]], "sites_fractional": [["Ga", 0.995, 0.4969, 0.5744], ["Ga", 0.1655, 0.8332, 0.576], ["Ga", 0.005, 0.0046, 0.5755], ["Ga", 0.1709, 0.3367, 0.5727], ["Ga", 0.3351, 0.666, 0.5735], ["Ga", 0.3361, 0.1708, 0.5742], ["Ga", 0.5011, 0.5005, 0.5745], ["Ga", 0.6611, 0.8298, 0.5747], ["Ga", 0.5016, 0.999, 0.5752], ["Ga", 0.6668, 0.3346, 0.5745], ["Ga", 0.8338, 0.669, 0.5738], ["Ga", 0.8338, 0.1728, 0.5761], ["N", 0.1656, 0.6653, 0.5623], ["N", 0.3341, 0.0006, 0.5624], ["N", 0.1692, 0.1682, 0.561], ["N", 0.3382, 0.5032, 0.5601], ["N", 0.4988, 0.8337, 0.5608], ["N", 0.502, 0.3358, 0.5609], ["N", 0.6671, 0.6673, 0.5614], ["N", 0.8326, 0.0007, 0.5631], ["N", 0.6653, 0.1677, 0.5617], ["N", 0.8319, 0.5017, 0.5609], ["N", 0.0005, 0.8355, 0.5618], ["N", 0.0016, 0.3348, 0.5613], ["Ga", 0.1664, 0.6666, 0.522], ["Ga", 0.3336, 0.9999, 0.5221], ["Ga", 0.1669, 0.1664, 0.5213], ["Ga", 0.3345, 0.5007, 0.5209], ["Ga", 0.5, 0.8337, 0.5212], ["Ga", 0.5004, 0.3338, 0.5214], ["Ga", 0.6666, 0.6667, 0.5215], ["Ga", 0.8334, 0.0003, 0.5225], ["Ga", 0.6664, 0.1666, 0.5218], ["Ga", 0.8329, 0.5001, 0.5213], ["Ga", 0.0004, 0.834, 0.5218], ["Ga", 0.9998, 0.3333, 0.5215], ["N", 0.0, 0.5, 0.5082], ["N", 0.1667, 0.8333, 0.5082], ["N", 0.0, 0.0, 0.5082], ["N", 0.1667, 0.3333, 0.5082], ["N", 0.3333, 0.6667, 0.5082], ["N", 0.3333, 0.1667, 0.5082], ["N", 0.5, 0.5, 0.5082], ["N", 0.6667, 0.8333, 0.5082], ["N", 0.5, 0.0, 0.5082], ["N", 0.6667, 0.3333, 0.5082], ["N", 0.8333, 0.6667, 0.5082], ["N", 0.8333, 0.1667, 0.5082], ["Ga", 0.0, 0.5, 0.4681], ["Ga", 0.1667, 0.8333, 0.4681], ["Ga", 0.0, 0.0, 0.4681], ["Ga", 0.1667, 0.3333, 0.4681], ["Ga", 0.3333, 0.6667, 0.4681], ["Ga", 0.3333, 0.1667, 0.4681], ["Ga", 0.5, 0.5, 0.4681], ["Ga", 0.6667, 0.8333, 0.4681], ["Ga", 0.5, 0.0, 0.4681], ["Ga", 0.6667, 0.3333, 0.4681], ["Ga", 0.8333, 0.6667, 0.4681], ["Ga", 0.8333, 0.1667, 0.4681], ["N", 0.1667, 0.6667, 0.455], ["N", 0.3333, 1.0, 0.455], ["N", 0.1667, 0.1667, 0.455], ["N", 0.3333, 0.5, 0.455], ["N", 0.5, 0.8333, 0.455], ["N", 0.5, 0.3333, 0.455], ["N", 0.6667, 0.6667, 0.455], ["N", 0.8333, 1.0, 0.455], ["N", 0.6667, 0.1667, 0.455], ["N", 0.8333, 0.5, 0.455], ["N", 0.0, 0.8333, 0.455], ["N", 1.0, 0.3333, 0.455], ["Ga", 0.1667, 0.6667, 0.415], ["Ga", 0.3333, 1.0, 0.415], ["Ga", 0.1667, 0.1667, 0.415], ["Ga", 0.3333, 0.5, 0.415], ["Ga", 0.5, 0.8333, 0.415], ["Ga", 0.5, 0.3333, 0.415], ["Ga", 0.6667, 0.6667, 0.415], ["Ga", 0.8333, 1.0, 0.415], ["Ga", 0.6667, 0.1667, 0.415], ["Ga", 0.8333, 0.5, 0.415], ["Ga", 0.0, 0.8333, 0.415], ["Ga", 1.0, 0.3333, 0.415], ["N", 0.0, 0.5, 0.4019], ["N", 0.1667, 0.8333, 0.4019], ["N", 0.0, 0.0, 0.4019], ["N", 0.1667, 0.3333, 0.4019], ["N", 0.3333, 0.6667, 0.4019], ["N", 0.3333, 0.1667, 0.4019], ["N", 0.5, 0.5, 0.4019], ["N", 0.6667, 0.8333, 0.4019], ["N", 0.5, 0.0, 0.4019], ["N", 0.6667, 0.3333, 0.4019], ["N", 0.8333, 0.6667, 0.4019], ["N", 0.8333, 0.1667, 0.4019], ["Ga", 0.0, 0.5, 0.3618], ["Ga", 0.1667, 0.8333, 0.3618], ["Ga", 0.0, 0.0, 0.3618], ["Ga", 0.1667, 0.3333, 0.3618], ["Ga", 0.3333, 0.6667, 0.3618], ["Ga", 0.3333, 0.1667, 0.3618], ["Ga", 0.5, 0.5, 0.3618], ["Ga", 0.6667, 0.8333, 0.3618], ["Ga", 0.5, 0.0, 0.3618], ["Ga", 0.6667, 0.3333, 0.3618], ["Ga", 0.8333, 0.6667, 0.3618], ["Ga", 0.8333, 0.1667, 0.3618], ["N", 0.1667, 0.6667, 0.3487], ["N", 0.3333, 1.0, 0.3487], ["N", 0.1667, 0.1667, 0.3487], ["N", 0.3333, 0.5, 0.3487], ["N", 0.5, 0.8333, 0.3487], ["N", 0.5, 0.3333, 0.3487], ["N", 0.6667, 0.6667, 0.3487], ["N", 0.8333, 1.0, 0.3487], ["N", 0.6667, 0.1667, 0.3487], ["N", 0.8333, 0.5, 0.3487], ["N", 0.0, 0.8333, 0.3487], ["N", 1.0, 0.3333, 0.3487], ["H", 0.3333, 1.0, 0.3278], ["H", 0.1667, 0.1667, 0.3278], ["H", 0.3333, 0.5, 0.3278], ["H", 0.5, 0.8333, 0.3278], ["H", 0.6667, 0.6667, 0.3278], ["H", 0.6667, 0.1667, 0.3278], ["H", 0.8333, 0.5, 0.3278], ["H", 0.0, 0.8333, 0.3278], ["H", 1.0, 0.3333, 0.3278], ["Ga", 0.9967, 0.4982, 0.0053], ["Ga", 0.1665, 0.835, 0.9977], ["Ga", 0.9953, 0.9932, 0.996], ["Ga", 0.1698, 0.333, 0.9968], ["Ga", 0.3286, 0.6606, 0.9967], ["Ga", 0.3339, 0.1681, 0.0049], ["Ga", 0.5005, 0.5044, 0.9981], ["Ga", 0.669, 0.8324, 0.0072], ["Ga", 0.5044, 0.0031, 0.0052], ["Ga", 0.6607, 0.3274, 0.9978], ["Ga", 0.8363, 0.6636, 0.9989], ["Ga", 0.8279, 0.1596, 0.9969], ["N", 0.1659, 0.6671, 0.0124], ["N", 0.3362, 0.001, 0.0135], ["N", 0.1625, 0.1614, 0.0119], ["N", 0.3323, 0.5001, 0.0127], ["N", 0.4977, 0.831, 0.0124], ["N", 0.499, 0.3363, 0.0131], ["N", 0.6701, 0.6662, 0.0138], ["N", 0.8359, 0.0004, 0.0135], ["N", 0.6689, 0.1676, 0.0139], ["N", 0.8272, 0.4917, 0.0137], ["N", 0.0014, 0.8334, 0.0127], ["N", 0.998, 0.3289, 0.0112], ["Ga", 0.1677, 0.6681, 0.0528], ["Ga", 0.3322, 0.9993, 0.054], ["Ga", 0.1642, 0.1657, 0.0525], ["Ga", 0.3331, 0.4996, 0.0521], ["Ga", 0.498, 0.8315, 0.0539], ["Ga", 0.5012, 0.3353, 0.0531], ["Ga", 0.6673, 0.6644, 0.0536], ["Ga", 0.8363, 0.0022, 0.0533], ["Ga", 0.669, 0.169, 0.0534], ["Ga", 0.8314, 0.499, 0.0534], ["Ga", 1.0, 0.8339, 0.0521], ["Ga", 0.0001, 0.3314, 0.0524], ["N", 0.0, 0.5, 0.0663], ["N", 0.1667, 0.8333, 0.0663], ["N", 0.0, 0.0, 0.0663], ["N", 0.1667, 0.3333, 0.0663], ["N", 0.3333, 0.6667, 0.0663], ["N", 0.3333, 0.1667, 0.0663], ["N", 0.5, 0.5, 0.0663], ["N", 0.6667, 0.8333, 0.0663], ["N", 0.5, 0.0, 0.0663], ["N", 0.6667, 0.3333, 0.0663], ["N", 0.8333, 0.6667, 0.0663], ["N", 0.8333, 0.1667, 0.0663], ["Ga", 0.0, 0.5, 0.1064], ["Ga", 0.1667, 0.8333, 0.1064], ["Ga", 0.0, 0.0, 0.1064], ["Ga", 0.1667, 0.3333, 0.1064], ["Ga", 0.3333, 0.6667, 0.1064], ["Ga", 0.3333, 0.1667, 0.1064], ["Ga", 0.5, 0.5, 0.1064], ["Ga", 0.6667, 0.8333, 0.1064], ["Ga", 0.5, 0.0, 0.1064], ["Ga", 0.6667, 0.3333, 0.1064], ["Ga", 0.8333, 0.6667, 0.1064], ["Ga", 0.8333, 0.1667, 0.1064], ["N", 0.1667, 0.6667, 0.1195], ["N", 0.3333, 1.0, 0.1195], ["N", 0.1667, 0.1667, 0.1195], ["N", 0.3333, 0.5, 0.1195], ["N", 0.5, 0.8333, 0.1195], ["N", 0.5, 0.3333, 0.1195], ["N", 0.6667, 0.6667, 0.1195], ["N", 0.8333, 1.0, 0.1195], ["N", 0.6667, 0.1667, 0.1195], ["N", 0.8333, 0.5, 0.1195], ["N", 0.0, 0.8333, 0.1195], ["N", 1.0, 0.3333, 0.1195], ["Ga", 0.1667, 0.6667, 0.1595], ["Ga", 0.3333, 1.0, 0.1595], ["Ga", 0.1667, 0.1667, 0.1595], ["Ga", 0.3333, 0.5, 0.1595], ["Ga", 0.5, 0.8333, 0.1595], ["Ga", 0.5, 0.3333, 0.1595], ["Ga", 0.6667, 0.6667, 0.1595], ["Ga", 0.8333, 1.0, 0.1595], ["Ga", 0.6667, 0.1667, 0.1595], ["Ga", 0.8333, 0.5, 0.1595], ["Ga", 0.0, 0.8333, 0.1595], ["Ga", 1.0, 0.3333, 0.1595], ["N", 0.0, 0.5, 0.1726], ["N", 0.1667, 0.8333, 0.1726], ["N", 0.0, 0.0, 0.1726], ["N", 0.1667, 0.3333, 0.1726], ["N", 0.3333, 0.6667, 0.1726], ["N", 0.3333, 0.1667, 0.1726], ["N", 0.5, 0.5, 0.1726], ["N", 0.6667, 0.8333, 0.1726], ["N", 0.5, 0.0, 0.1726], ["N", 0.6667, 0.3333, 0.1726], ["N", 0.8333, 0.6667, 0.1726], ["N", 0.8333, 0.1667, 0.1726], ["Ga", 0.0, 0.5, 0.2127], ["Ga", 0.1667, 0.8333, 0.2127], ["Ga", 0.0, 0.0, 0.2127], ["Ga", 0.1667, 0.3333, 0.2127], ["Ga", 0.3333, 0.6667, 0.2127], ["Ga", 0.3333, 0.1667, 0.2127], ["Ga", 0.5, 0.5, 0.2127], ["Ga", 0.6667, 0.8333, 0.2127], ["Ga", 0.5, 0.0, 0.2127], ["Ga", 0.6667, 0.3333, 0.2127], ["Ga", 0.8333, 0.6667, 0.2127], ["Ga", 0.8333, 0.1667, 0.2127], ["N", 0.1667, 0.6667, 0.2258], ["N", 0.3333, 1.0, 0.2258], ["N", 0.1667, 0.1667, 0.2258], ["N", 0.3333, 0.5, 0.2258], ["N", 0.5, 0.8333, 0.2258], ["N", 0.5, 0.3333, 0.2258], ["N", 0.6667, 0.6667, 0.2258], ["N", 0.8333, 1.0, 0.2258], ["N", 0.6667, 0.1667, 0.2258], ["N", 0.8333, 0.5, 0.2258], ["N", 0.0, 0.8333, 0.2258], ["N", 1.0, 0.3333, 0.2258], ["H", 0.3333, 1.0, 0.2467], ["H", 0.1667, 0.1667, 0.2467], ["H", 0.3333, 0.5, 0.2467], ["H", 0.5, 0.8333, 0.2467], ["H", 0.6667, 0.6667, 0.2467], ["H", 0.6667, 0.1667, 0.2467], ["H", 0.8333, 0.5, 0.2467], ["H", 0.0, 0.8333, 0.2467], ["H", 1.0, 0.3333, 0.2467], ["Ca", 0.6401, 0.8206, 0.7519], ["O", 0.1935, 0.0659, 0.7294], ["O", 0.1859, 0.5949, 0.708], ["O", 0.6727, 0.9492, 0.8502], ["O", 0.9272, 0.1321, 0.673], ["Ca", 0.793, 0.7236, 0.8103], ["O", 0.2147, 0.9394, 0.8394], ["Ca", 0.4581, 0.7353, 0.8347], ["O", 0.4952, 0.1949, 0.6571], ["O", 0.9763, 0.6388, 0.6568], ["Ca", 0.4229, 0.8063, 0.6997], ["Ca", 0.9768, 0.9062, 0.7567], ["O", 0.4256, 0.0828, 0.7668], ["Ti", 0.5623, 0.9338, 0.8865], ["Ti", 0.4742, 0.4089, 0.8269], ["O", 0.6466, 0.8177, 0.8939], ["Ca", 0.0799, 0.7179, 0.6995], ["O", 0.637, 0.8129, 0.6123], ["O", 0.9606, 0.1258, 0.8493], ["O", 0.393, 0.0072, 0.709], ["O", 0.8935, 0.5815, 0.8045], ["O", 0.1737, 0.2775, 0.7025], ["O", 0.6895, 0.4725, 0.6572], ["O", 0.5405, 0.9414, 0.9244], ["O", 0.3007, 0.3212, 0.8462], ["O", 0.3855, 0.8499, 0.7496], ["O", 0.3624, 0.1911, 0.6118], ["Ca", 0.0033, 0.8512, 0.6407], ["Ca", 0.8221, 0.0008, 0.6284], ["Ca", 0.1012, 0.3579, 0.8528], ["Ti", 0.0883, 0.0897, 0.7035], ["O", 0.7622, 0.699, 0.7636], ["O", 0.5042, 0.8015, 0.7925], ["Ca", 0.5616, 0.5028, 0.7496], ["Ti", 0.5061, 0.963, 0.7821], ["O", 0.3913, 0.8346, 0.8712], ["Ca", 0.2591, 0.6159, 0.7524], ["O", 0.8518, 0.6386, 0.9636], ["O", 0.15, 0.0365, 0.6722], ["Ca", 0.0033, 0.8132, 0.9378], ["O", 0.6085, 0.1185, 0.8819], ["Ca", 0.6563, 0.6586, 0.6437], ["O", 0.778, 0.1097, 0.9622], ["Ca", 0.7362, 0.9175, 0.9363], ["O", 0.6779, 0.054, 0.7671], ["Ca", 0.6913, 0.1869, 0.6456], ["O", 0.9629, 0.4936, 0.6117], ["O", 0.805, 0.3909, 0.9094], ["Ti", 0.5019, 0.3291, 0.6342], ["Ca", 0.077, 0.1717, 0.9274], ["O", 0.6512, 0.9393, 0.7123], ["Ca", 0.674, 0.6476, 0.8777], ["O", 0.8778, 0.055, 0.9042], ["Ca", 0.3697, 0.4941, 0.6948], ["Ti", 0.2994, 0.959, 0.7416], ["O", 0.6414, 0.9594, 0.6587], ["Ca", 0.0742, 0.018, 0.8323], ["O", 0.249, 0.157, 0.9018], ["O", 0.5007, 0.9772, 0.6131], ["O", 0.9107, 0.9772, 0.7181], ["O", 0.5264, 0.5379, 0.9624], ["Ca", 0.4297, 0.0703, 0.8496], ["Ti", 0.7895, 0.9661, 0.6875], ["O", 0.6935, 0.3655, 0.7427], ["O", 0.1993, 0.8747, 0.9623], ["Ca", 0.1581, 0.6399, 0.6353], ["Ca", 0.9015, 0.5804, 0.7572], ["O", 0.5659, 0.3219, 0.8388], ["Ca", 0.7539, 0.3213, 0.8599], ["O", 0.019, 0.02, 0.6131], ["O", 0.346, 0.6573, 0.6118], ["O", 0.816, 0.8484, 0.6656], ["O", 0.2041, 0.3779, 0.8967], ["Ti", 0.8303, 0.9733, 0.8695], ["Ca", 0.0288, 0.3714, 0.6906], ["O", 0.6688, 0.3518, 0.6126], ["O", 0.1843, 0.3285, 0.9607], ["Ca", 0.3768, 0.1977, 0.6935], ["O", 0.3769, 0.3657, 0.6555], ["Ca", 0.6789, 0.1823, 0.93], ["O", 0.8249, 0.657, 0.9085], ["O", 0.8291, 0.1837, 0.6128], ["O", 0.6185, 0.2888, 0.9625], ["O", 0.9629, 0.9749, 0.9594], ["Ti", 0.0038, 0.5029, 0.8099], ["Ca", 0.3341, 0.9995, 0.6361], ["Ti", 0.4947, 0.8308, 0.6366], ["O", 0.861, 0.5912, 0.7114], ["O", 0.4808, 0.3896, 0.791], ["O", 0.502, 0.4952, 0.6126], ["O", 0.1586, 0.8284, 0.6132], ["Ca", 0.8036, 0.0821, 0.8117], ["O", 0.5674, 0.5964, 0.8349], ["Ca", 0.6387, 0.1335, 0.7263], ["O", 0.4557, 0.6226, 0.7339], ["Ti", 0.9214, 0.5701, 0.899], ["Ti", 0.8387, 0.5283, 0.6317], ["O", 0.7687, 0.2987, 0.6917], ["Ti", 0.3358, 0.4984, 0.6326], ["Ca", 0.3061, 0.8108, 0.932], ["O", 0.1148, 0.8042, 0.7447], ["O", 0.1021, 0.7021, 0.9084], ["O", 0.1907, 0.4553, 0.6562], ["Ca", 0.3497, 0.5062, 0.9362], ["O", 0.1707, 0.5761, 0.8311], ["O", 0.8295, 0.6677, 0.613], ["Ca", 0.6619, 0.4816, 0.9375], ["O", 0.9191, 0.9565, 0.7972], ["O", 0.4911, 0.4528, 0.9013], ["Ca", 0.1382, 0.2061, 0.6433], ["O", 0.2091, 0.3613, 0.6091], ["Ti", 0.3251, 0.321, 0.8861], ["Ca", 0.1568, 0.7431, 0.8588], ["O", 0.048, 0.4978, 0.7749], ["O", 0.3288, 0.6685, 0.9603], ["O", 0.9262, 0.5516, 0.863], ["O", 0.8696, 0.8428, 0.8565], ["O", 0.5383, 0.4138, 0.7066], ["O", 0.5545, 0.0708, 0.8131], ["O", 0.4667, 0.6609, 0.6582], ["Ca", 0.6035, 0.2725, 0.7885], ["O", 0.8983, 0.3235, 0.8241], ["Ti", 0.7153, 0.4279, 0.7036], ["O", 0.3465, 0.8228, 0.6568]]}, "definitions": "The barrier for holes is the channel's valence edge less the insulator's, and that for electrons is the insulator's conduction edge less the channel's. By our own rule, the glass's valence edge passes over one filled level for every 20 anions, which in oxides usually puts it 0.2 to 0.7 eV under the highest, and with nitrogen can put it further. Its conduction edge passes over up to as many empty levels that are spread over fewer than ten atoms.", "run_times": ["r²SCAN and HSE06 on the channel's crystal (4 atoms): 11 s on 16 vCPUs (Intel Xeon).", "melt, quench and vibrations of the glass with PET-MAD, 6 runs (108 atoms): 2,183 to 3,921 s each on 4 vCPUs (AMD EPYC).", "r²SCAN relaxation of the glass in the DFT code, 6 runs (108 atoms): 169 to 1,045 s each on 16 vCPUs (Intel Xeon).", "levels of the glass in the DFT code, once with HSE06 and twice with dielectric-dependent PBE0, 6 runs (108 atoms): 362 to 1,057 s each on 16 vCPUs (AMD EPYC, Intel Xeon).", "melt and quench of the insulator on the channel with PET-MAD, 10 runs (292 atoms): 679 to 2,057 s each on 16 vCPUs (AMD EPYC, Intel Xeon).", "r²SCAN relaxation of the stack in the DFT code, 10 runs (382 atoms): 493 to 1,158 s each on 16 vCPUs (AMD EPYC, Intel Xeon)."]}